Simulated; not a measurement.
{"formula": "CdGeAsP", "space_group": "Cc", "property": "surface energy and band edges", "of": {"face": "(1 1 0)", "terminations": ["As, with Cd at 0.75 Å and P at 1.48 Å beneath it as cut", "Cd, with As at 0.79 Å and Ge at 1.34 Å beneath it as cut"]}, "method": {"name": "r²SCAN on a slab", "program": "dft"}, "notes": ["The cut breaks 5.5 Cd–As (2.65 Å), 2.7 Cd–P (2.56 Å) and 2.7 Ge–As (2.44 Å) bonds per nm², for the two new faces together.", "The slab's two sides differ, so its energy and stress are their means, and any pair of numbers is in the order of the terminations.", "The slab is bare and stoichiometric. A learned potential (PET-OMat) chose its cut."], "caution": "Some of these results are doubtful; see the notes after them.", "structure": {"cell": {"a": 8.302, "b": 8.304, "c": 6.871, "beta": 126.49}, "sites": [["Cd", "4a", 0, 0.1343, 0], ["Ge", "4a", 0.0128, 0.3795, 0.5005], ["As", "4a", 0.1481, 0.1378, 0.7493], ["P", "4a", 0.1182, 0.3931, 0.2513]], "relaxed_in": "r²SCAN", "starting_structure": "a calculated one from the Open Quantum Materials Database", "slab": {"atoms": 32, "thickness_A": 20.8, "surface_cell": {"a": 5.87, "b": 6.87, "gamma": 114.9}}}, "values": {"mean_surface_energy_J_per_m2": null, "ionisation_energy_eV": null, "electron_affinity_eV": null}, "ground_state": {"method": "r²SCAN", "program": "dft", "energy_above_hull_meV_per_atom": 3, "magnetic_order": "none"}, "notes_on_the_results": {"notes": ["As cut, the slab has an electric field inside, from a polar cut or from charge that passes between its sides, and it wasn't relaxed. Another termination of this face needn't have one. Such a field tilts a slab's levels, and makes its energy depend on its thickness. So its figures are unreliable, and none is given as a value.", "The remaining notes are on the crystal's structure and ground state.", "At its size, the gap in r²SCAN is typically 20 to 40% too narrow, by our tests, and can be under half the real one."], "on_the_method": {"known_error": "None applies, since it gives no value."}}, "run_times": {"this_property": ["The learned potential PET-OMat, first guess at the structure, which DFT may not use (8 atoms): 11 s on 4 vCPUs (Intel Xeon).", "The learned potential PET-OMat, screening and relaxations of candidate slabs, 3 runs (at most 128 atoms): from 50 s (1 face) to 2.9 min (13 faces) on 16 vCPUs (Intel Xeon), summing to 4.7 min.", "r²SCAN relaxation in a fixed cell, 11 runs (cell with vacuum): from 35 s (24 atoms, 16 k-points, 7 steps) to 7.0 min (64 atoms, 24 k-points, 7 steps) on 16 vCPUs (Intel Xeon), summing to 30 min.", "r²SCAN single point, 27 runs: from 18 s (16 atoms, 105 k-points) to 5.2 min (64 atoms, 40 k-points, cell with vacuum) on 16 vCPUs (Intel Xeon), summing to 42 min.", "r²SCAN single point, 5 runs: from 19 s (8 atoms, 175 k-points) to 65 s (24 atoms, 9 k-points, cell with vacuum) on 4 vCPUs (Intel Xeon), summing to 3.0 min.", "r²SCAN single point with band energies, 4 runs (cell with vacuum): from 78 s (40 atoms, 25 k-points, bands at 20 k-points) to 4.4 min (64 atoms, 15 k-points, bands at 22 k-points) on 16 vCPUs (Intel Xeon), summing to 11 min.", "r²SCAN single point with band energies, 2 runs (8 atoms, bands at 1 k-point): 16 s (75 k-points) and 24 s (5×5×5 k-mesh) on 4 vCPUs (Intel Xeon).", "HSE06 single point with band energies (8 atoms, 75 k-points, bands at 3 k-points): 33 s on 16 vCPUs (AMD EPYC).", "HSE06 single point, 5 runs (cell with vacuum): from 87 s (24 atoms, 9 k-points) to 7.0 min (48 atoms, 6 k-points) on 16 vCPUs (Intel Xeon), summing to 18 min.", "Together these used 29 vCPU-hours.", "These runs were for 7 cuts of its faces together."]}}